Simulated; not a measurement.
{"formula": "Ba3Ir4In4", "space_group": "I-43m", "property": "orbital make-up of the electronic states", "method": {"name": "r²SCAN, with Löwdin's projections of the states", "program": "our DFT code", "known_error": "In our tests on 61 crystals, our DFT code and VASP agreed within 0.05 eV on a centre and 1 point on a share nine times in ten, but another choice of orbitals often changes a share by 10 to 60% of itself, and typically moves a centre by 0.1 eV, or by 0.3 for an early metal's d and 0.7 for a metal's p."}, "notes": ["Our DFT code projects the states on free atoms' orbitals, made orthogonal by Löwdin's method, and our own script averages over energy, so counts and shares are approximate.", "A shell's centre is the mean energy of the middle 80% of its filled states, over all its element's atoms, and its marks are the means around their 10% and 90% points. Its count includes its share of the bonds, so a formally empty shell has one too.", "Energies are from the Fermi level, and states are counted down to −12 eV, or −17 for Ba 5p, In 5s and In 5p. A shell may have gaps between its marks, so its centre is a mean and needn't be a level. Weight in a distant band can pull a mark far out, and the centre too.", "Densities of states are of both spins, and are converged to about 5%, except beside narrow peaks and in dips. Those at the Fermi level are averaged over about 0.1 eV, so beside a steep edge they take in its tail.", "The rest of the states lies in shells that aren't named, such as most elements' outer s, or in no orbital, as between the atoms. Most metals' empty p shells aren't projected on, so their neighbours' counts and shares take in part of that weight.", "The empty d shell of Ba is projected on for the shares, and not for the counts.", "The d shell of Ba is wide enough to take in part of the neighbours' states, so its weight at the Fermi level can be too high.", "These states are calculated without spin–orbit coupling, which would split Ba 5p, In 5p and Ir 5d."], "structure": {"cell": {"a": 8.29}, "sites": [["Ba", "6b", 0, 0.5, 0.5], ["Ir", "8c", 0.1156, 0.1156, 0.1156], ["In", "8c", 0.2998, 0.2998, 0.2998]], "relaxed_in": "r²SCAN", "starting_structure": "a calculated one, made by putting other elements into a structure from the Materials Project or the Crystallography Open Database and relaxing it with the learned potential PET-OMat"}, "values": {"filled_shells": {"Ba 5p": {"electrons_per_atom": 5.9, "centre_eV": -13.73, "lower_mark_eV": -14.1, "upper_mark_eV": -13.2}, "Ir 5d": {"electrons_per_atom": 8.2, "centre_eV": -2.37, "lower_mark_eV": -4.7, "upper_mark_eV": -0.9}, "In 5s": {"electrons_per_atom": 1.4, "centre_eV": -5.62, "lower_mark_eV": -7.2, "upper_mark_eV": -2.2}, "In 5p": {"electrons_per_atom": 2.4, "centre_eV": -2.35, "lower_mark_eV": -6.8, "upper_mark_eV": -0.4}}, "states_at_the_fermi_level_per_eV_per_atom": 0.9, "mean_states_per_eV_per_atom_in_ranges_from_the_fermi_level": {"−1.5 to 0 eV": 0.91, "−0.3 to 0 eV": 0.94, "0 to 0.3 eV": 0.57, "0 to 1.5 eV": 0.42}, "shares_at_the_fermi_level_percent": {"Ir 5d": 44, "In 5p": 25, "Ba 5d": 17, "In 5s": 5, "the rest": 9}, "states_at_the_fermi_level_per_eV_per_atom_of_its_element": {"Ba 5d": 0.57, "Ir 5d": 1.08, "In 5s": 0.12, "In 5p": 0.63}}, "ground_state": {"method": "r²SCAN", "program": "our DFT code", "energy_above_hull_meV_per_atom": 39, "magnetic_order": "none"}, "notes_on_the_results": {"notes": ["Within 1.5 eV of the Fermi level the density of states, per eV and atom and averaged over about 0.1 eV, is highest (2.18) at −1.20 eV. It stays above half of that from −2.12 to −1.02 eV, which reaches beyond those 1.5 eV. Within 1.5 eV of the Fermi level it is lowest (0.095) at +1.20 eV."]}, "run_times": {"this_property": ["Our DFT code, r²SCAN single point with density of states, 2 runs (11 atoms, 6×6×6 k-mesh, 11×11×11 k-mesh for the density of states): 22 to 25 s each on 16 vCPUs (AMD EPYC).", "Of these, the runs added for the analysis of the shells (methods run: r²SCAN) used 5.9 vCPU-minutes.", "Of these, the runs added for the analysis of the Fermi level (methods run: r²SCAN) used 6.7 vCPU-minutes.", "A calculation may also rest on runs that weren't added for it."]}}